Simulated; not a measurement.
{"formula": "PtGaS", "space_group": "P2_1", "property": "band gap", "method": {"name": "HSE06, without phonons or spin–orbit coupling, but for the values that name the coupling", "program": "dft", "known_error": "In our tests on nine compounds of Pd, Pt or Ir without moments, none an oxide, fluoride or chloride, HSE06 missed the measured gap by 0.3 eV on average, either way."}, "notes": ["HSE06's band edges were sought on its k-mesh, at points where the ground state's bands lie at or near their edges, and where its own levels pointed to a narrower gap. So a place that symmetry doesn't fix is usually taken from those bands, and is only rough.", "The change that spin–orbit coupling makes to the gap is from HSE06 made self-consistent with it.", "Coordinates of k are in the reciprocal axes of the conventional cell."], "structure": {"cell": {"a": 6.08, "b": 6.08, "c": 6.179, "beta": 114.59}, "sites": [["Pt", "2a", 0.2123, 0, 0.4579], ["Pt", "2a", 0.2398, 0.4982, 0.9487], ["Ga", "2a", 0.1624, 0.8677, 0.0589], ["Ga", "2a", 0.348, 0.3672, 0.3781], ["S", "2a", 0.1695, 0.6151, 0.5545], ["S", "2a", 0.3518, 0.107, 0.8664]], "relaxed_in": "r²SCAN", "starting_structure": "a calculated one from the Alexandria database"}, "values": {"band_gap_eV": 0.61, "gap_type": "indirect", "valence_top_at": "near k = (0.61, 0, −0.3)", "conduction_bottom_at": "near k = (0, 0.33, 0.5)", "least_direct_gap_eV": 0.69, "least_direct_gap_at": "near k = (0.39, 0.01, 0.27)", "band_gap_with_spin_orbit_eV": 0.6, "least_direct_gap_with_spin_orbit_eV": 0.64}, "ground_state": {"method": "r²SCAN", "program": "dft", "energy_above_hull_meV_per_atom": 117, "band_gap_eV": 0.36, "band_gap_with_spin_orbit_eV": 0.34, "magnetic_order": "none"}, "notes_on_the_results": {"notes": ["The coupling changes the ground state's gap by at most a third, and on average narrows its direct gaps by under a third of the least one, so the bands are taken not to be inverted by it."]}, "run_times": {"this_property": ["HSE06 single point with band energies, 3 runs (12 atoms, bands at 13 k-points): from 33 s (40 k-points) to 44 s (48 k-points) on 16 vCPUs, summing to 2.0 min.", "HSE06 single point, 3 runs (12 atoms): from 25 s (40 k-points) to 39 s (72 k-points) on 16 vCPUs (Intel Xeon), summing to 92 s.", "HSE06+SOC single point with band energies (12 atoms, 48 k-points, bands at 5 k-points): 2.1 min on 32 vCPUs (AMD EPYC).", "Together these used 2.1 vCPU-hours."]}}